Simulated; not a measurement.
{"formula": "Ni6GeSi", "space_group": "P4/mmm", "property": "plasma frequency and Fermi velocity", "method": {"name": "r²SCAN", "program": "The DFT code and BoltzTraP2 26.3.1", "known_error": "In our tests on 28 metals, its plasma frequencies missed the measured ones by 13% in the median and were mostly too high, most of all in the magnets Fe and FeSn, at 1.7 and 2.6 times the measured."}, "notes": ["BoltzTraP2 interpolated the bands from 224 irreducible k-points. The sums over the Fermi surface are at 300 K, without spin–orbit coupling. The plasma frequency is Drude's, unscreened. All electrons are taken to have one mean free path λ, which isn't calculated. Correlations that make electrons heavier are left out."], "structure": {"cell": {"a": 3.499, "c": 6.998}, "sites": [["Ni", "1a", 0, 0, 0], ["Ni", "1b", 0, 0, 0.5], ["Ni", "4i", 0, 0.5, 0.2567], ["Ge", "1c", 0.5, 0.5, 0], ["Si", "1d", 0.5, 0.5, 0.5]], "relaxed_in": "r²SCAN", "starting_structure": "a calculated one from the Materials Project"}, "values": {"plasma_frequency_eV": 1.92, "rms_fermi_velocity_1e5_m_per_s": 1.62, "resistivity_times_mean_free_path_1e-16_ohm_m2": 24.8, "lowest_plasma_frequency_eV": 1.92, "highest_plasma_frequency_eV": 1.93, "resistivity_times_mean_free_path_along_best_axis_1e-16_ohm_m2": 24.7, "resistivity_times_mean_free_path_along_worst_axis_1e-16_ohm_m2": 24.8}, "ground_state": {"method": "r²SCAN", "program": "dft", "energy_above_hull_meV_per_atom": 0, "magnetic_order": "none"}, "notes_on_the_results": {"notes": ["The plasma frequency is 1.92 eV in the ab plane and 1.93 along c, with a root mean square of 1.92. On their own k-mesh, these sums have 0.57 states per eV and atom at the Fermi level.", "The resistivity times λ is 24.8 × 10⁻¹⁶ Ω m² in the ab plane and 24.7 along c, with a harmonic mean of 24.8."]}, "run_times": {"this_property": ["r²SCAN single point with band energies, 2 runs (8 atoms, 512 k-points): 15 s (bands at 105 k-points) and 19 s (bands at 224 k-points) on 4 vCPUs (AMD EPYC).", "r²SCAN single point with band energies (8 atoms, 512 k-points, bands at 320 k-points): 10 s on 16 vCPUs (AMD EPYC).", "BoltzTraP2, band interpolation and Boltzmann transport, 2 runs (8 atoms, 8 bands): 4 s (105 irreducible k-points) and 4 s (224 irreducible k-points) on 4 vCPUs (AMD EPYC).", "Together these used 5.5 vCPU-minutes."]}}